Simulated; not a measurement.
{"formula": "MgRh3Ir2", "space_group": "C2/m", "property": "Bader charges", "method": {"name": "r²SCAN, with Bader's analysis of the density", "program": "our DFT code", "known_error": "In our tests on over 100 crystals, our DFT code's and VASP's mean charges of an element differed by 0.01 e in the median, and by about 0.3 e at most, in perchlorates, where our DFT code's match a calculation with all the electrons."}, "notes": ["Sites are numbered by element in the order of the structure's list, and are given only where an element's atoms differ by 0.05 e or more.", "A Bader charge is not an oxidation state: in a salt it's usually smaller, and in an alloy it also counts how the atoms share the space.", "Our own script averages the atoms' charges, and gives any maximum of the density on a bond between two like atoms of a non-metal or metalloid to those atoms.", "Electrons between the atoms, as in an electride, count as an atom's unless the density has a maximum there.", "The values leave out spin–orbit coupling."], "structure": {"cell": {"a": 13.345, "b": 2.733, "c": 4.684, "beta": 95.77}, "sites": [["Mg", "2a", 0, 0, 0], ["Rh", "2d", 0, 0.5, 0.5], ["Rh", "4i", 0.3307, 0, 0.1114], ["Ir", "4i", 0.1663, 0, 0.3959]], "relaxed_in": "r²SCAN", "starting_structure": "a calculated one from the Alexandria database"}, "values": {"mean_charges_e": {"Mg": 1.6, "Rh": -0.34, "Ir": -0.3}, "charges_of_unlike_sites_e": {"Rh1": -0.51, "Rh2": -0.25}, "mean_basin_volumes_Å3": {"Mg": 5.0, "Rh": 15.9, "Ir": 16.1}}, "ground_state": {"method": "r²SCAN", "program": "our DFT code", "energy_above_hull_meV_per_atom": 58, "magnetic_order": "none"}, "run_times": {"this_property": ["Our DFT code, r²SCAN single point with Bader charges (6 atoms, 1,120 k-points): 34 s on 4 vCPUs (AMD EPYC)."]}}